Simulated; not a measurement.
{"formula": "BaSr4Au2O8", "space_group": "I4/mmm", "property": "quasiparticle band gap", "method": {"name": "G₀W₀ from r²SCAN, without phonons or spin–orbit coupling, but for the values that name the coupling", "program": "dft", "known_error": "In our tests on 25 oxides such as SnO₂, CaO and LaAlO₃, G₀W₀ from r²SCAN missed 12 measured band gaps by 0.4 eV on average, either way, and lay 0.3 above 13 edges of absorption."}, "notes": ["For the gap with spin–orbit coupling, each band edge is moved as the coupling moves it in r²SCAN.", "Excitons absorb light below this gap: by some tens of meV in a covalent semiconductor, by up to several tenths of an eV in an oxide, and by 1 to 4 eV where molecular ions or separate groups, such as NO₂⁻ or VO₄³⁻, hold them.", "The DFT code gives the quasiparticle levels, and our own scripts extrapolate them in plane waves and k-points and interpolate them onto a denser mesh of k-points.", "Coordinates of k are in the reciprocal axes of the conventional cell."], "structure": {"cell": {"a": 8.434, "c": 6.584}, "sites": [["Ba", "2a", 0, 0, 0], ["Sr", "8h", 0.2784, 0.2784, 0], ["Au", "4d", 0, 0.5, 0.25], ["O", "16n", 0, 0.2603, 0.2432]], "relaxed_in": "r²SCAN", "starting_structure": "a calculated one, made by putting other elements into a structure from the Materials Project or the Crystallography Open Database and relaxing it with the learned potential PET-OMat"}, "values": {"band_gap_eV": 3.35, "gap_type": "direct", "valence_top_at": "zone-boundary point k = (1, 0, 0)", "conduction_bottom_at": "zone-boundary point k = (1, 0, 0)", "least_direct_gap_eV": 3.35, "numerical_error_eV": 0.11, "quasiparticle_weight_at_valence_top": 0.76, "quasiparticle_weight_at_conduction_bottom": 0.81, "gap_between_the_same_states_in_r²SCAN_eV": 1.79, "gap_between_the_same_states_with_bare_exchange_eV": 10.8, "band_gap_with_spin_orbit_eV": 3.31, "least_direct_gap_with_spin_orbit_eV": 3.31}, "ground_state": {"method": "r²SCAN", "program": "dft", "energy_above_hull_meV_per_atom": 0, "band_gap_eV": 1.79, "band_gap_with_spin_orbit_eV": 1.75, "magnetic_order": "none"}, "notes_on_the_results": {"notes": ["On 64 k-points, with the screening and the empty bands cut off at 100 eV, G₀W₀'s gap is an unconverged 3.11 eV. Extrapolating the mesh, from 24 and 64 points, changes that by 0.00 eV. Extrapolating the basis, by runs with harder PAW files and cutoffs of up to 260 eV on a coarser mesh, and by a remainder that is fitted to higher cutoffs in small cells, changes it by +0.24 eV. The numerical error is about ±0.11 eV, mostly from carrying the basis's effect from the coarser mesh to the edge states."]}, "run_times": {"this_property": ["G₀W₀@r²SCAN quasiparticle energies with their ground state, 4 runs (15 atoms): from 10 s (3 k-points, 600 bands, 100 eV screening cutoff) to 33 s (3 k-points, 1,195 bands, 165 eV screening cutoff) on 4 vCPUs (AMD EPYC), summing to 94 s.", "G₀W₀@r²SCAN quasiparticle energies with their ground state, 2 runs (15 atoms): 19 s (4×4×4 k-mesh, 600 bands, 100 eV screening cutoff) and 27 s (3 k-points, 2,297 bands, 260 eV screening cutoff) on 16 vCPUs (AMD EPYC).", "r²SCAN single point with band energies (15 atoms, 45 k-points, bands at 4 k-points): 7 s on 4 vCPUs (AMD EPYC).", "r²SCAN+SOC single point with band energies (15 atoms, 45 k-points, with a search for the band edges over many further k-points): 21 s on 16 vCPUs (AMD EPYC).", "Together these used 25 vCPU-minutes."]}}